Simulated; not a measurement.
{"formula": "Ca(BF4)F", "space_group": "C2/c", "property": "relaxed structure and formation energy", "method": {"name": "r²SCAN", "program": "dft", "known_error": "On oxides and halides in our tests, it missed measured formation enthalpies by 0.07 eV per atom and volumes by 1% on average. Its competing phases and elements may have used any of our builds. Put on one zero, their energies agreed within 0.13 meV per atom in nine of ten, but about one magnetic run in fifty ended in another state."}, "notes": ["A learned potential took the relaxation's first steps, and DFT finished it. No distortion of lower symmetry was looked for, except any that an order of spins or orbitals brings, so the crystal may be unstable against one.", "The hull is built from a list of measured and predicted phases of these elements, in the same method. Most of those were relaxed by a learned potential and then loosely by DFT, which in a few left the potential's cell as it was.", "A label such as F1 counts that element's sites, in the structure's order.", "The formation energy is relative to fcc Ca, α-rhombohedral B and F₂ molecules.", "Our list of phases has no other structure of this formula, so none was compared.", "The gap of a halide in r²SCAN is typically 25 to 35% too narrow, by our tests."], "caution": "Some of these results are doubtful; see the notes after them.", "values": {"formation_energy_eV_per_atom": -3.554, "energy_above_hull_meV_per_atom": 74, "cohesive_energy_eV_per_atom": 5.36, "band_gap_eV": 7.7, "gap_is_direct": true, "least_direct_gap_eV": 7.7, "density_g_per_cm3": 2.27, "volume_Å3_per_atom": 15.28, "magnetic_order": "none", "dimensions_of_bonding": 3, "is_polar": false, "nearest_neighbours_Å": {"B–F": 1.39, "Ca–F": 2.14}, "neighbours": {"Ca": "6 F (2 at 2.14, 2 at 2.33 and 2 at 2.34 Å) [CaF₆ octahedron, angles 84 to 96°]", "B": "4 F (2 at 1.39 and 2 at 1.41 Å)", "F1": "2 Ca at 2.14 Å (146° apart)", "F2": "1 B at 1.39 Å and 1 Ca at 2.33 Å", "F3": "1 B at 1.41 Å and 1 Ca at 2.34 Å"}, "lowest_mixture_of_other_formulas": [{"formula": "Ca(BF4)2", "space_group": "Pbca", "share_of_atoms": 0.786, "formation_energy_eV_per_atom": -3.461}, {"formula": "CaF2", "space_group": "Fm-3m", "share_of_atoms": 0.214, "formation_energy_eV_per_atom": -4.245, "structure_is_from": "the Materials Project"}], "energy_above_that_mixture_meV_per_atom": 74}, "structure": {"cell": {"a": 8.116, "b": 7.538, "c": 7.987, "beta": 118.88}, "sites": [["Ca", "4c", 0.25, 0.25, 0], ["B", "4e", 0, 0.1432, 0.25], ["F", "4e", 0, 0.6657, 0.25], ["F", "8f", 0.0906, 0.249, 0.1761], ["F", "8f", 0.1332, 0.0354, 0.3967]], "relaxed_in": "r²SCAN", "before_relaxation": {"source": "a calculated one from the Alexandria database", "space_group": "C2/c", "cell": {"a": 8.161, "b": 7.801, "c": 8.126, "beta": 119.14}, "sites": [["Ca", "4c", 0.25, 0.25, 0], ["B", "4e", 0, 0.1359, 0.25], ["F", "4e", 0, 0.6677, 0.25], ["F", "8f", 0.0822, 0.2396, 0.1675], ["F", "8f", 0.1402, 0.0307, 0.3914]]}}, "notes_on_the_results": {"notes": ["In a separate calculation of its elastic constants at 0 K, a strain lowered the structure's energy, so it came out mechanically unstable. These values are for it undistorted.", "Through its 6 F, Ca shares corners with 2 Ca (Ca–F–Ca 146°) and 4 B. Through its 4 F, B shares corners with 4 Ca.", "No moments survive from a start with parallel spins.", "The band gap is direct, at Γ."]}, "run_times": {"relaxation_and_ground_state": ["The learned potential PET-MAD, first guess at the structure, which DFT may not use (14 atoms): 17 s on 4 vCPUs (AMD EPYC).", "r²SCAN single point, 2 runs (14 atoms): 9 s (45 k-points, spin-polarised) and 16 s (180 k-points) on 4 vCPUs (AMD EPYC).", "r²SCAN relaxation (14 atoms, 45 k-points, 7 steps): 8 s on 16 vCPUs (AMD EPYC).", "r²SCAN single point with band energies (14 atoms, 45 k-points, bands at 110 k-points): 9 s on 16 vCPUs (AMD EPYC).", "r²SCAN single point with band energies (14 atoms, 45 k-points, bands at 12 k-points): 10 s on 4 vCPUs (AMD EPYC).", "Together these used 8.0 vCPU-minutes."]}}